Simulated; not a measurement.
{"formula": "TiNb3N4", "space_group": "Pm-3m", "property": "surface energy and work function", "of": {"face": "(1 1 1)", "terminations": ["half a plane of N, with TiNb3 at 1.26 Å beneath it as cut", "half a plane of N, with TiNb3 at 1.26 Å beneath it as cut"]}, "method": {"name": "r²SCAN on a slab", "program": "dft", "known_error": "In our r²SCAN tests, work functions were 0.2 eV too low on average and up to 0.7 (37 faces of 16 crystals), and five elements' mean surface energies within 21% of measurement; compounds' are untested."}, "notes": ["The surface stress is rough: in our test on one face of a metal, it went from 0.8 to 1.9 N/m with the mesh and the thickness.", "The cut leaves half of one plane on each side, and a face that ends in a whole plane can have very different values.", "The cut breaks 27.2 Nb–N (2.19 Å), 18.1 Nb–Nb (3.09 Å), 18.1 Ti–Nb (3.09 Å) and 9.1 Ti–N (2.19 Å) bonds per nm², for the two new faces together.", "The slab's two sides end in the same planes, but their atoms may lie differently, so its energy and stress are their means, and any pair of numbers has one for each.", "The slab is bare and stoichiometric. A learned potential (PET-OMat) chose its cut and starting positions, from which r²SCAN relaxed it, with its middle held. A reconstruction may have been missed, and no other thickness was tried."], "caution": "Some of these results are doubtful; see the notes after them.", "values": {"mean_surface_energy_J_per_m2": 2.37, "work_function_eV": [5.01, 5.13], "mean_tensile_surface_stress_averaged_over_directions_N_per_m": 0.7, "outer_atoms_move_out_from_slab_middle_A": [{"N": -0.14}, {"N": -0.2}]}, "structure": {"cell": {"a": 4.373}, "sites": [["Ti", "1a", 0, 0, 0], ["Nb", "3c", 0, 0.5, 0.5], ["N", "1b", 0.5, 0.5, 0.5], ["N", "3d", 0.5, 0, 0]], "relaxed_in": "r²SCAN", "starting_structure": "an ordered model of a disordered alloy, made by putting other elements into a structure from the Materials Project or the Crystallography Open Database and relaxing it with the learned potential PET-OMat", "slab": {"atoms": 40, "thickness_A": 12.6, "surface_cell": {"a": 6.18, "b": 6.18, "gamma": 60.0}}}, "ground_state": {"method": "r²SCAN", "program": "dft", "energy_above_hull_meV_per_atom": 178, "magnetic_order": "none"}, "notes_on_the_results": {"notes": ["Relaxed in a learned potential, the crystal itself gains a little by distorting, which may have lowered this surface energy by up to 0.22 J/m².", "Another cut of this face gives 2.52 J/m², as the mean of its two sides."]}, "run_times": {"this_property": ["The learned potential PET-OMat, first guess at the structure, which DFT may not use (8 atoms): 7 s on 4 vCPUs (AMD EPYC).", "The learned potential PET-OMat, screening and relaxations of candidate slabs, 4 runs (at most 112 atoms): from 37 s (1 face) to 51 s (7 faces) on 16 vCPUs (Intel Xeon), summing to 2.9 min.", "r²SCAN relaxation in a fixed cell, 5 runs (cell with vacuum): from 42 s (40 atoms, 36 k-points, 11 steps) to 4.3 min (64 atoms, 24 k-points, 8 steps) on 16 vCPUs, summing to 9.6 min.", "r²SCAN single point, 5 runs (cell with vacuum): from 27 s (40 atoms, 81 k-points) to 2.3 min (64 atoms, 81 k-points) on 16 vCPUs (AMD EPYC), summing to 7.0 min.", "r²SCAN single point, 4 runs (8 atoms): from 32 s (2,106 k-points) to 65 s (2,664 k-points) on 4 vCPUs (AMD EPYC), summing to 3.5 min.", "Together these used 5.4 vCPU-hours.", "These runs were for 5 cuts of its faces together."]}}